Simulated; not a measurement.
{"material": "amorphous SiO₂/largely crystalline HfO₂ with an oxide layer of Ge", "family": "dipole layers between amorphous silica and largely crystalline hafnia", "design": {"dopant": "Ge", "codopant": null, "share": 50}, "added_cations_1e14_per_cm2": {"Ge": 7.26}, "method": "Learned potentials made this structure. NEP89 quenched the two films, and PET-MAD relaxed them, and then, with every mass set to 25 u, melted the middle of the stack at 5000 K, held it at 3200 K for 4.5 ps, cooled it to 1400 K in 9 ps and then to 100 K, and relaxed it. r²SCAN at 500 eV (PAW, Γ point, dipole correction) then relaxed it for up to 12 steps, towards 0.12 eV/Å. Atoms tagged 0 stayed where the potentials put them, and those tagged 2 moved as one body. The undoped stacks' and crystalline oxides' values were calculated beforehand in the DFT code, with the same PAW files. A threshold shift is the vacuum step of a blank, which is the same stack with a layer of HfO₂, less this stack's.", "check_against_measurements": "This method missed its check: for six elements, differences between mean shifts were 0.32 V off, where 0.25 was allowed and predicting no change gives 0.44. That supports a large change's direction, and not its size. The other quantities are unchecked. No measured shift was compared for Ge.", "limits": "There is no silicon channel, gate metal or fixed charge, and the layer was put at the interface by hand. The potentials have no explicit long-range electrostatics. PET-MAD's energies favour large dipoles more than r²SCAN's do, so it probably exaggerates differences between layers. The slab's free faces can set its gap. The melt's height is fixed by an assumed volume for each oxide, which the added thickness mostly repeats.", "note": "This is one small glass. Its step scatters from glass to glass by 0.6 to 1.2 V, depending on the layer, so only the mean of many is a prediction. A state's shares are as the DFT code divides it among the atoms, and another division would give other shares.", "zero_of_the_shifts": "The blank only adds HfO₂ to HfO₂, which should shift nothing, yet its vacuum step lies 0.26 ± 0.05 V from that of the stack with no layer, for an unknown cause. So the zero of these shifts is unsure by about that much, and those from the blank were mostly more negative than the measured ones.", "threshold_shift_of_all_cells_V": {"mean": 0.011, "standard_error": 0.078, "cells": 122, "mean_from_the_stack_with_no_layer": 0.277}, "r2SCAN": {"vacuum_step_hafnia_less_silica_eV": -1.202, "slab_gap_eV": 3.613, "highest_filled_state_shares": {"O": 0.94, "Si": 0.0, "Hf": 0.06, "Ge": 0.0}, "lowest_empty_state_shares": {"O": 0.55, "Si": 0.03, "Hf": 0.25, "Ge": 0.17}, "threshold_shift_V": -0.028, "largest_force_left_eV_per_angstrom": 0.059, "dopants": {"Ge": {"effective_coordination_number": 4.07, "oxygen_bond_angstrom": 1.762, "share_of_its_oxygens_on_Si": 0.32, "share_of_its_oxygens_on_Hf": 0.36}}, "Si_O_Si_bridges": 42, "oxygens_on_one_Si": 11, "O_O_bonds": 0}, "structure_from_the_learned_potentials": {"cell_angstrom": [10.5, 10.5, 29.0], "elements": "O Si O O Si Si O O O O O Si O Si O Si O O Si O O O O Si Si O Si O Si O Si O O O Si Si O O Si O O O Si O Si O Si Si Si O O O Si Si O O O Si O O O O O O O Si O O O O O O O O O Hf Hf O O O O O O O O Hf O O O O O O O Hf O O O O O O Hf Hf O O O O Hf O Hf Hf O O O Hf Hf O O O O Hf O O O Hf O Hf O O O Hf Hf Hf O Hf O Hf O Hf Hf Hf Hf O O Hf O Ge O O Ge O Ge O O O O O O Ge O O O O Ge Ge Ge O O Ge", "tags": "100000110010011000101101101111001010101110010001001100001110001000001010212211122222122112221212211112211111122111121221112122222222221111221111111111111111111111111111", "positions_angstrom": [[8.396, 9.433, 9.54], [5.124, 1.172, 6.129], [5.323, 3.706, 8.467], [8.865, 1.651, 5.832], [7.66, 2.62, 6.35], [10.136, 1.412, 6.802], [7.683, 1.594, 11.99], [3.733, 0.169, 10.461], [8.237, 4.099, 6.098], [4.528, 6.225, 8.473], [0.048, 8.457, 12.294], [8.641, 9.618, 7.958], [7.549, 8.554, 5.107], [4.528, 1.385, 11.13], [3.544, 2.583, 11.474], [0.167, 6.698, 8.493], [8.772, 8.165, 7.256], [3.753, 8.69, 8.934], [2.758, 10.052, 9.352], [9.89, 0.076, 7.68], [1.715, 4.331, 12.065], [5.187, 0.899, 12.514], [0.75, 8.021, 7.696], [9.794, 7.226, 11.542], [10.392, 9.663, 13.362], [2.434, 0.303, 7.992], [7.377, 8.61, 10.517], [8.221, 7.456, 11.253], [2.469, 3.59, 10.83], [3.282, 4.57, 9.876], [5.025, 7.752, 8.517], [9.002, 6.321, 5.288], [5.794, 1.8, 10.182], [10.246, 2.674, 7.83], [9.261, 1.674, 11.761], [6.013, 2.256, 8.664], [9.98, 0.463, 12.515], [3.163, 4.462, 7.069], [0.425, 1.66, 9.363], [3.986, 7.021, 15.193], [6.884, 9.578, 11.713], [3.552, 1.296, 5.748], [1.809, 5.321, 6.767], [2.484, 1.156, 16.387], [9.44, 5.14, 6.316], [1.423, 5.681, 8.32], [2.34, 0.419, 6.383], [2.676, 6.054, 15.341], [8.935, 7.883, 5.648], [7.305, 10.165, 7.234], [1.198, 0.175, 9.875], [9.788, 3.052, 12.401], [4.047, 4.688, 8.461], [1.264, 8.144, 6.147], [5.156, 1.198, 7.766], [0.493, 4.634, 6.047], [6.175, 7.988, 9.647], [6.733, 0.431, 12.563], [9.537, 1.63, 10.177], [9.471, 5.82, 7.794], [0.996, 1.225, 5.977], [10.416, 8.448, 5.244], [1.92, 6.256, 16.74], [2.024, 6.709, 5.901], [6.22, 2.295, 5.638], [6.49, 9.203, 6.186], [7.465, 2.416, 7.955], [5.609, 8.139, 7.041], [10.455, 6.98, 10.074], [2.268, 9.375, 5.86], [1.411, 2.797, 9.912], [5.518, 10.246, 5.451], [4.382, 5.028, 23.843], [2.574, 7.162, 19.068], [6.866, 10.277, 22.076], [8.341, 3.277, 23.462], [9.22, 6.613, 19.762], [4.727, 10.227, 15.407], [2.478, 8.939, 16.621], [1.616, 3.274, 22.077], [4.384, 8.526, 23.84], [6.863, 3.278, 22.08], [9.588, 3.286, 21.875], [4.384, 1.527, 23.84], [9.285, 9.374, 14.494], [5.751, 5.028, 22.37], [4.341, 10.279, 21.883], [5.496, 5.028, 20.187], [3.047, 3.915, 17.822], [1.616, 6.774, 22.079], [1.942, 1.522, 23.89], [9.636, 1.529, 23.829], [7.234, 9.11, 16.724], [0.502, 5.024, 22.362], [9.988, 9.704, 17.713], [7.196, 8.528, 23.891], [1.941, 5.022, 23.892], [10.278, 1.451, 20.156], [6.787, 6.897, 15.385], [5.601, 1.638, 20.197], [8.696, 10.187, 16.168], [0.506, 8.523, 22.359], [4.337, 6.779, 21.884], [8.267, 4.618, 16.171], [0.228, 8.55, 20.174], [7.594, 0.004, 18.993], [9.486, 3.206, 16.59], [5.18, 7.358, 17.89], [6.753, 8.595, 18.588], [0.506, 1.523, 22.359], [7.196, 1.526, 23.89], [8.167, 8.352, 20.008], [5.143, 2.79, 17.873], [9.49, 10.095, 19.761], [4.145, 3.391, 19.667], [1.942, 8.525, 23.89], [1.708, 2.178, 13.864], [6.865, 6.777, 22.08], [1.618, 10.275, 22.074], [1.661, 5.3, 18.542], [10.158, 1.43, 15.725], [5.312, 8.518, 20.178], [9.634, 5.029, 23.836], [9.652, 3.418, 19.787], [9.636, 8.526, 23.831], [8.342, 6.775, 23.464], [4.336, 3.282, 21.885], [9.589, 6.778, 21.875], [7.194, 5.027, 23.893], [3.087, 3.273, 23.469], [8.342, 10.276, 23.46], [5.753, 1.526, 22.368], [9.592, 10.278, 21.875], [3.088, 10.273, 23.466], [2.248, 9.845, 19.109], [6.659, 1.682, 18.447], [2.944, 1.849, 19.967], [4.352, 6.643, 19.803], [3.088, 6.773, 23.469], [5.754, 8.528, 22.368], [3.79, 0.131, 19.894], [0.364, 5.019, 20.244], [0.214, 3.807, 17.946], [1.284, 8.396, 18.135], [7.206, 1.288, 16.441], [5.296, 6.638, 16.254], [8.326, 4.851, 19.856], [7.91, 6.878, 17.995], [5.828, 1.074, 15.285], [0.054, 6.703, 18.303], [1.318, 1.018, 15.098], [5.4, 4.971, 16.69], [7.019, 0.377, 14.16], [4.774, 0.006, 18.063], [8.46, 2.592, 18.256], [3.132, 4.494, 15.195], [2.998, 4.999, 20.064], [3.568, 10.252, 16.72], [1.64, 6.519, 14.156], [4.914, 2.542, 15.203], [0.077, 4.301, 14.675], [1.256, 10.017, 14.195], [0.753, 3.463, 13.234], [4.217, 3.693, 16.432], [8.14, 6.345, 16.338], [9.857, 6.016, 12.638], [9.609, 6.905, 15.526], [10.472, 6.07, 14.28]]}, "structure_after_r2SCAN": {"cell_angstrom": [10.5, 10.5, 29.0], "elements": "O Si O O Si Si O O O O O Si O Si O Si O O Si O O O O Si Si O Si O Si O Si O O O Si Si O O Si O O O Si O Si O Si Si Si O O O Si Si O O O Si O O O O O O O Si O O O O O O O O O Hf Hf O O O O O O O O Hf O O O O O O O Hf O O O O O O Hf Hf O O O O Hf O Hf Hf O O O Hf Hf O O O O Hf O O O Hf O Hf O O O Hf Hf Hf O Hf O Hf O Hf Hf Hf Hf O O Hf O Ge O O Ge O Ge O O O O O O Ge O O O O Ge Ge Ge O O Ge", "tags": "100000110010011000101101101111001010101110010001001100001110001000001010212211122222122112221212211112211111122111121221112122222222221111221111111111111111111111111111", "positions_angstrom": [[8.417, 9.391, 9.535], [5.124, 1.172, 6.129], [5.323, 3.706, 8.467], [8.865, 1.651, 5.832], [7.66, 2.62, 6.35], [10.136, 1.412, 6.802], [7.744, 1.493, 11.967], [3.759, 0.19, 10.434], [8.237, 4.099, 6.098], [4.528, 6.225, 8.473], [0.134, 8.305, 12.309], [8.641, 9.618, 7.958], [7.549, 8.554, 5.107], [4.589, 1.366, 11.129], [3.65, 2.596, 11.478], [0.167, 6.698, 8.493], [8.772, 8.165, 7.256], [3.753, 8.69, 8.934], [2.779, 10.039, 9.352], [9.89, 0.076, 7.68], [1.746, 4.219, 12.075], [5.242, 0.843, 12.497], [0.75, 8.021, 7.696], [9.821, 7.121, 11.554], [10.479, 9.516, 13.361], [2.434, 0.303, 7.992], [7.409, 8.539, 10.498], [8.256, 7.399, 11.258], [2.521, 3.534, 10.826], [3.262, 4.557, 9.861], [5.025, 7.752, 8.517], [9.002, 6.321, 5.288], [5.848, 1.777, 10.174], [10.246, 2.674, 7.83], [9.327, 1.534, 11.774], [6.013, 2.256, 8.664], [10.014, 0.282, 12.49], [3.163, 4.462, 7.069], [0.482, 1.571, 9.38], [4.09, 6.789, 15.165], [6.878, 9.503, 11.666], [3.552, 1.296, 5.748], [1.809, 5.321, 6.767], [2.648, 0.932, 16.351], [9.44, 5.14, 6.316], [1.423, 5.681, 8.32], [2.34, 0.419, 6.383], [2.773, 5.831, 15.307], [8.935, 7.883, 5.648], [7.305, 10.165, 7.234], [1.221, 0.072, 9.88], [9.885, 2.868, 12.465], [4.047, 4.688, 8.461], [1.264, 8.144, 6.147], [5.156, 1.198, 7.766], [0.493, 4.634, 6.047], [6.2, 7.94, 9.622], [6.775, 0.344, 12.526], [9.6, 1.554, 10.188], [9.471, 5.82, 7.794], [0.996, 1.225, 5.977], [10.416, 8.448, 5.244], [2.028, 6.035, 16.714], [2.024, 6.709, 5.901], [6.22, 2.295, 5.638], [6.49, 9.203, 6.186], [7.465, 2.416, 7.955], [5.609, 8.139, 7.041], [10.464, 6.932, 10.072], [2.268, 9.375, 5.86], [1.512, 2.675, 9.908], [5.518, 10.246, 5.451], [4.472, 4.782, 23.828], [2.678, 6.891, 19.051], [6.956, 10.031, 22.061], [8.431, 3.031, 23.447], [9.336, 6.39, 19.747], [4.883, 10.013, 15.378], [2.619, 8.71, 16.61], [1.706, 3.028, 22.062], [4.474, 8.28, 23.825], [6.953, 3.032, 22.065], [9.679, 3.04, 21.86], [4.474, 1.281, 23.825], [9.402, 9.216, 14.513], [5.841, 4.782, 22.355], [4.432, 10.033, 21.868], [5.589, 4.775, 20.168], [3.136, 3.653, 17.78], [1.706, 6.528, 22.064], [2.032, 1.276, 23.875], [9.726, 1.283, 23.814], [7.38, 8.869, 16.702], [0.593, 4.778, 22.347], [10.148, 9.462, 17.714], [7.286, 8.282, 23.876], [2.031, 4.776, 23.877], [10.375, 1.211, 20.145], [6.876, 6.656, 15.367], [5.742, 1.397, 20.182], [8.837, 9.969, 16.213], [0.596, 8.277, 22.344], [4.428, 6.533, 21.869], [8.377, 4.418, 16.167], [0.328, 8.291, 20.158], [7.746, -0.228, 18.92], [9.547, 2.977, 16.593], [5.285, 7.131, 17.866], [6.865, 8.361, 18.564], [0.596, 1.277, 22.344], [7.287, 1.28, 23.875], [8.264, 8.129, 20.0], [5.235, 2.52, 17.829], [9.607, 9.851, 19.749], [4.244, 3.136, 19.636], [2.032, 8.279, 23.875], [1.835, 2.009, 13.863], [6.955, 6.531, 22.065], [1.709, 10.029, 22.059], [1.76, 5.045, 18.502], [10.297, 1.232, 15.737], [5.408, 8.287, 20.158], [9.725, 4.784, 23.821], [9.757, 3.19, 19.774], [9.726, 8.28, 23.816], [8.432, 6.529, 23.448], [4.426, 3.036, 21.87], [9.679, 6.532, 21.86], [7.284, 4.781, 23.878], [3.177, 3.027, 23.454], [8.433, 10.03, 23.445], [5.844, 1.28, 22.354], [9.682, 10.032, 21.86], [3.179, 10.027, 23.451], [2.39, 9.558, 19.119], [6.759, 1.442, 18.429], [3.091, 1.573, 19.945], [4.452, 6.391, 19.786], [3.178, 6.527, 23.454], [5.844, 8.282, 22.353], [3.931, -0.147, 19.87], [0.475, 4.78, 20.222], [0.301, 3.574, 17.912], [1.411, 8.142, 18.113], [7.346, 1.078, 16.415], [5.388, 6.397, 16.235], [8.442, 4.628, 19.848], [8.014, 6.65, 17.986], [5.961, 0.88, 15.265], [0.159, 6.461, 18.273], [1.447, 0.836, 15.091], [5.477, 4.739, 16.704], [7.106, 0.221, 14.1], [4.921, -0.256, 18.036], [8.545, 2.377, 18.262], [3.228, 4.271, 15.162], [3.098, 4.733, 20.025], [3.718, 10.012, 16.679], [1.731, 6.324, 14.135], [5.055, 2.348, 15.163], [0.172, 4.139, 14.675], [1.369, 9.864, 14.148], [0.864, 3.293, 13.259], [4.312, 3.455, 16.395], [8.242, 6.144, 16.321], [9.883, 5.893, 12.629], [9.698, 6.729, 15.508], [10.556, 5.901, 14.254]]}, "run_times": ["melt and quench of 2 cells with the learned potential PET-MAD, 64 runs (168 atoms): 2,081 to 5,471 s each on 4 vCPUs (AMD EPYC, Intel Xeon).", "r²SCAN relaxation, 127 runs (168 atoms): 105 to 749 s each on 16 vCPUs (AMD EPYC, Intel Xeon).", "HSE06 single point, 4 runs (168 atoms): 431 to 1,491 s each on 16 vCPUs (AMD EPYC, Intel Xeon)."]}